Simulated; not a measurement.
{"fragment": "CH3CHCH2", "formula": "C3H6", "face": "Ru(0001)", "about": "Part of a network of reactions for the thermal atomic layer deposition of Ru on itself. The slab was cut from the crystal at rev-vdW-DF2's lattice (a = 2.711, c = 4.276 Å), and is 6.4 Å thick, with its lowest 50% of atoms held. In rev-vdW-DF2's tests of this slab with Cl, CO and an adatom, a finer k-mesh than the energies' moved an energy of adsorption by up to 0.01 eV (0.5%), a wider cell (where the site was the same) by 0.01 eV (0.6%), and more held layers by 0.07 eV (3.3%), where the percentages are of those energies' mean size.", "method": "Plane-wave PAW DFT. rev-vdW-DF2 made the structures and vibrations, from starts that learned potentials proposed, and r²SCAN+rVV10, optB88-vdW and RPBE are single points on those structures. optB88-vdW is close kin to rev-vdW-DF2, so their agreement shows little, and RPBE has no dispersion, so it binds large fragments too weakly. A star marks what is adsorbed. Each fragment is alone in its cell on a clean face, where a film that grows is crowded and rough. Energies are electronic, with no zero-point energy unless they say so. The slab is Ru64, with its lowest 32 atoms held, in a cell of 1.02 nm² by 22.5 Å, with a dipole correction. Its k-mesh is 2×2 shifted for structures and 3×3 shifted for energies, which are extrapolated from a Gaussian smearing of 0.2 eV. Each energy had a search for lower electronic states. rev-vdW-DF2's also tested for a magnet, and the other methods have spin only where it found one. Free molecules and solids were relaxed in rev-vdW-DF2 too, in cells and meshes of their own, and each method has one cutoff for them and the slab. Atoms count as bonded within 1.22 times the sum of their covalent radii plus 0.1 Å, and hollows of different stacking aren't told apart. Wavenumbers are with the slab held still, so by the reduced mass the stretch of a bond to one of its atoms is too low, by up to about half where that atom is much the lighter.", "search": "The learned potential PET-MAD relaxed 48 starts, which were made by docking it at random sites. It then tried 32 changes to the lowest. Another learned potential relaxed 96 more starts. DFT relaxed 5 of the proposed structures.", "known_errors": ["Against 9 binding energies of H, O and small molecules on Ru, Rh and Ir, derived from measurements, the mean absolute error was 0.33 eV (29% of the mean size) in rev-vdW-DF2, 0.49 (43%) in r²SCAN+rVV10, 0.33 (29%) in optB88-vdW and 0.29 (25%) in RPBE. In rev-vdW-DF2, all of them were too strong. RPBE's error is mostly that of NH₃ and two alkanes, which it binds too weakly or not at all. In rev-vdW-DF2, 7 differences between them of over 0.2 eV (0.61 on average) were 25% off, and 100% had the right sign. So rev-vdW-DF2 missed our pass mark (0.2 eV and 25%, with differences under 50% off and 85% right in sign). Trends between faces are barely tested. No measured case had a halogen, a precursor or a large ligand, or was on Mo or a compound.", "A random 75 early fragments were searched again, about three times as hard and from another seed. In rev-vdW-DF2 that found a state over 0.1 eV lower (3% of a mean formation energy) in 6 of them, by at most 0.8 eV. The larger ones among them had had about 50 to 65 starts on PET-MAD, where later ones have 112."], "adsorption_energy_eV": {"reaction": "CH3CHCH2(g) → CH3CHCH2*", "rev-vdW-DF2": -1.45, "r²SCAN+rVV10": -1.74, "optB88-vdW": -1.32, "RPBE": -0.36, "range": "1.38 eV, 113% of their mean size (0.42 eV without RPBE)", "signs": "agree"}, "formation_energy_eV": {"reaction": "3 CH4(g) → CH3CHCH2* + 3 H2(g)", "rev-vdW-DF2": 1.38, "r²SCAN+rVV10": 1.43, "optB88-vdW": 1.49, "RPBE": 2.68, "range": "1.30 eV, 74% of their mean size (0.11 eV without RPBE)", "signs": "agree"}, "desorption": {"about": "Whole, by detailed balance with an ideal gas, assuming that every collision sticks with no barrier, on 15 sites a nm². It may react sooner. The adsorbate's atoms vibrate harmonically on a rigid slab, with imaginary modes and those under 50 cm⁻¹ raised to that, which understates the entropy of what is loosely bound.", "°C": [200, 300, 400], "rev-vdW-DF2_zero_point_change_on_adsorbing_eV": -0.04, "free_energy_of_adsorption_at_10_Pa_eV": {"rev-vdW-DF2": [-0.19, 0.08, 0.34], "r²SCAN+rVV10": [-0.48, -0.21, 0.05], "optB88-vdW": [-0.06, 0.21, 0.48]}, "log10_rate_constant_per_s": {"rev-vdW-DF2": [2.0, 4.7, 6.6], "r²SCAN+rVV10": [-1.1, 2.2, 4.4], "optB88-vdW": [3.5, 5.9, 7.6], "range": [4.6, 3.7, 3.2]}, "unbound_at_this_structure_or_too_weakly_bound_for_a_rate_in": ["RPBE"]}, "in_rev-vdW-DF2": {"bonded": "C to 3 Ru; H to 1 Ru; C to 1 Ru", "bonds_to_the_slab_Å": {"C1–Ru(s)": [2.21, 2.33, 2.35], "H2–Ru(s)": [2.0], "C4–Ru(s)": [2.16]}, "own_bonds_Å": {"C1–H2": 1.15, "C1–H3": 1.14, "C1–C4": 1.46, "C4–H5": 1.1, "C4–C6": 1.51, "C6–H7": 1.11, "C6–H8": 1.11, "C6–H9": 1.1}, "bader_charge_e": -0.27, "bader_charges_e": {"C1": -0.3, "H2": 0.02, "H3": 0.02, "C4": -0.09, "H5": 0.03, "C6": 0.03, "H7": 0.01, "H8": -0.01, "H9": 0.01}, "work_function_eV": {"clean": 5.3, "with_it": 4.62}, "d_band_centre_of_the_bonded_atoms_when_clean_eV": -1.46, "largest_move_of_a_slab_atom_Å": 0.09, "wavenumbers_cm-1": "65 109 202 212 245 334 406 447 702 813 869 980 1000 1096 1112 1158 1227 1326 1349 1400 1424 2444 2515 2872 2928 2986 3010", "poses_and_their_eV_above_it_on_the_structures_mesh": [["C to 3 Ru; H to 1 Ru; C to 1 Ru", 0.0], ["C to 3 Ru; C to 1 Ru", 0.0], ["C to 2 Ru (×2); H to 1 Ru (×2)", 0.1]], "structure_Å": "C1 0.00 0.00 1.70; H2 -0.99 -0.51 1.96; H3 -0.08 1.10 1.99; C4 1.18 -0.67 2.24; H5 1.00 -1.68 2.63; C6 2.20 0.12 3.02; H7 1.88 0.25 4.07; H8 2.35 1.13 2.60; H9 3.18 -0.39 3.03; Ru(s) 1.31 -0.74 0.09; Ru(s) -0.06 1.64 0.03; Ru(s) -1.44 -0.75 0.03"}, "run_times": ["a search for a fragment's poses with the learned potential PET-MAD (73 atoms): 135 s on 16 vCPUs (AMD EPYC).", "relaxations with a learned potential, and not DFT (73 atoms): 9 s on one shared H100.", "rev-vdW-DF2 relaxation of a slab, 6 runs (64 to 73 atoms): 29 to 153 s each on 16 vCPUs (AMD EPYC).", "rev-vdW-DF2 single point on a slab, with a search for lower electronic states, 3 runs (64 to 73 atoms): 16 to 310 s each on 16 vCPUs (AMD EPYC).", "r²SCAN+rVV10 single point on a slab, with a search for lower electronic states, 2 runs (64 to 73 atoms): 130 to 143 s each on 16 vCPUs (AMD EPYC).", "optB88-vdW single point on a slab, with a search for lower electronic states, 2 runs (64 to 73 atoms): 32 to 56 s each on 16 vCPUs (AMD EPYC).", "RPBE single point on a slab, with a search for lower electronic states, 2 runs (64 to 73 atoms): 24 to 35 s each on 16 vCPUs (AMD EPYC).", "rev-vdW-DF2 force constants of an adsorbate by finite differences in the DFT code, 2 runs (73 atoms): 267 to 342 s each on 16 vCPUs (AMD EPYC)."]}